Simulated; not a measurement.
{"formula": "SnVF2", "space_group": "C2/m", "property": "band gap", "method": {"name": "HSE06, without phonons or spin–orbit coupling", "program": "dft", "known_error": "In our tests HSE06 left no gap in two magnets that are measured to have one of about 1 eV or more."}, "notes": ["The calculation keeps the crystal's symmetry, so it could miss a gap that needs orbitals or charges to order, or atoms to pair.", "The remaining notes are on the crystal's structure and ground state.", "A non-collinear magnetic order, of which none was calculated, may be lower.", "r²SCAN+U+rVV10 can choose the wrong magnetic order, or give one to a crystal that really has none.", "With a U, an order of the d orbitals can distort a crystal far more than it really does."], "caution": "The crystal's structure or ground state is in some doubt; see the notes after the results.", "values": {"band_gap_eV": 0.0, "sizes_of_the_largest_moments_within_atomic_spheres_μB": {"V": 2.27}}, "structure": {"cell": {"a": 5.451, "b": 3.22, "c": 8.767, "beta": 102.74}, "sites": [["Sn", "2a", 0, 0, 0], ["V", "2d", 0, 0.5, 0.5], ["F", "4i", 0.2036, 0, 0.6148]], "relaxed_in": "r²SCAN+U+rVV10 (U = 1 eV on V)", "starting_structure": "a calculated one from the Alexandria database"}, "ground_state": {"method": "r²SCAN+U+rVV10", "program": "dft", "energy_above_hull_meV_per_atom": 268, "band_gap_eV": 0.0, "band_gap_with_spin_orbit_eV": 0.0, "magnetic_order": "antiferromagnetic"}, "notes_on_the_results": {"notes": ["The remaining notes are on the crystal's structure and ground state.", "The crystal's relaxation began in space group R-3m with 4 atoms in the primitive cell, and didn't keep that symmetry.", "The crystal comes out as a metal with its U, which suits insulators: a U favours moments, and an order of charges or orbitals that would open a gap can be missed."]}, "run_times": {"this_property": ["HSE06 single point with band energies, 2 runs (8 atoms, 135 k-points, bands at 8 k-points, spin-polarised): 41 to 48 s each on 16 vCPUs (AMD EPYC).", "PBEsol+U single point, 2 runs (8 atoms, 25 k-points, spin-polarised): 5 to 7 s each on 4 vCPUs (AMD EPYC).", "PBEsol+U search for the lowest filling of the orbitals (8 atoms, 25 k-points, spin-polarised, light settings): 4 s on 4 vCPUs (AMD EPYC).", "Together these used 25 vCPU-minutes."]}}